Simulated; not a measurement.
{"formula": "AgPd(BF4)F2", "space_group": "P1", "property": "refractive index and optical absorption", "method": {"name": "r²SCAN by independent particles, moved to HSE06's gap, without excitons, local fields, phonons or spin–orbit coupling", "program": "dft", "known_error": "In our tests on 54 crystals with direct gaps over 1.2 eV, it missed the refractive index measured below the gap by 3% on average, while Abbe numbers were about a quarter too high, and absorption near the edge was often only half the measured."}, "notes": ["If this gap lies between the filled and the empty d levels of Pd, excitations within that shell can absorb light far below it.", "The onsets share the error of HSE06's gap. We have no test on such crystals, and in our tests on nine compounds of Pd, Pt or Ir without moments, none an oxide, fluoride or chloride, HSE06 missed the measured gap by 0.3 eV on average, either way.", "Coordinates of k are in the reciprocal axes of the conventional cell.", "The remaining notes are on the crystal's structure and ground state.", "r²SCAN puts Cu's and Ag's filled d levels too high, so such a compound's gap is typically 1 to 2 eV too narrow, and can close."], "caution": "Some of these results are doubtful; see the notes after them.", "structure": {"cell": {"a": 4.381, "b": 4.688, "c": 6.905, "alpha": 87.29, "beta": 93.88, "gamma": 62.57}, "sites": [["Ag", "1a", 0, 0, 0], ["Pd", "1a", 0.5216, 0.1862, 0.3674], ["B", "1a", 0.6114, 0.6376, 0.6684], ["F", "1a", 0.2911, 0.8896, 0.6847], ["F", "1a", 0.2825, 0.6218, 0.2553], ["F", "1a", 0.4837, 0.0568, 0.1065], ["F", "1a", 0.5786, 0.3498, 0.6366], ["F", "1a", 0.7556, 0.7083, 0.5055], ["F", "1a", 0.8362, 0.5664, 0.8345]], "relaxed_in": "r²SCAN", "starting_structure": "a calculated one from the Alexandria database"}, "values": {"refractive_index_at_long_wavelengths": 1.67, "electronic_permittivity": 2.77, "refractive_index_at_589_nm": 1.74, "refractive_index_at_589_nm_by_polarisation": {"at 26° from a": 1.61, "at 42° from c": 1.69, "at 46° from b": 1.91}, "birefringence_at_long_wavelengths": 0.22, "birefringence_at_589_nm": 0.301, "abbe_number": 8.4, "onset_of_direct_absorption_at_1_per_μm_eV": 3.1, "onset_above_band_gap_eV": 0.03, "onset_of_direct_absorption_at_10_per_μm_eV": 3.13, "direct_absorption_at_589_nm_per_μm": 0, "efficiency_of_an_ideal_solar_cell_0.5_μm_thick_by_direct_absorption_percent": 3.5}, "ground_state": {"method": "r²SCAN", "program": "dft", "energy_above_hull_meV_per_atom": 115, "magnetic_order": "none"}, "notes_on_the_results": {"notes": ["Every transition is moved up by 1.63 eV, which makes the least direct gap 3.10 eV, as in HSE06. The band gap in HSE06 is 3.07 eV, and without phonons nothing is absorbed between the two.", "The transition across r²SCAN's least direct gap, at a point near k = (0.33, 0.58, 0.21), is weak: its Kane energy 2|p|²/m is 0.12 eV, as a mean over polarisations. No transition at that point up to 3.0 eV higher has a mean Kane energy of 1 eV. But absorption is strong just above that gap, so the transition across the least direct gap doesn't describe the edge.", "The polarisations' onsets lie close together: their spread, from where one reaches 1 per μm to where all do, is 0.03 eV.", "Up to 10 eV, the mean ε₂, smoothed by 0.1 eV, has 6 peaks, of which the lowest in energy and the most prominent are 2.3 at 3.3 eV, 2.3 at 4.3 eV, 2.3 at 7.7 eV and 2.6 at 8.3 eV.", "Sunlight (AM1.5G) offers 1.5 mA/cm² above the band gap of 3.07 eV, of which a film 500 nm thick on a mirror, with no reflection at its front, absorbs 1.4. With only the radiative loss of a perfect absorber with that gap, a film's efficiency would be 3.5%. That is as uncertain as the absorption near the edge.", "The shift exceeds the gap that it corrects, so the strength of the absorption near the edge is uncertain.", "Spin–orbit coupling, which is left out, narrows the least direct gap by 0.11 eV, and may move the onsets by as much.", "The remaining notes are on the crystal's structure and ground state.", "The crystal's relaxation moved far from the starting structure."]}, "run_times": {"this_property": ["HSE06 single point with band energies (9 atoms, 120 k-points, bands at 8 k-points): 40 s on 16 vCPUs (AMD EPYC).", "r²SCAN single point with independent-particle optics, 2 runs (9 atoms, 144 k-points): 29 s (1 k-point for the optics, 18 empty bands) and 6.5 min (33 empty bands, k·p interpolation between the k-points) on 4 vCPUs (AMD EPYC).", "Together these used 39 vCPU-minutes."]}}